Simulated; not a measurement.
{"series": "A radical breaks one of a surface atom's bonds (the etchant: H; the surface: amorphous Si₃N₄ with 4.3 F and 4.3 NH per nm²; the site: 1; the bond: to *N (a back bond); the atom's end groups: F₂; the atom's bonds to the solid: 2; the earlier steps: 1 × HF)", "what_changes": "the atom that the radical attacks", "about": "These values are gathered from the members' own records, and the series may have further members that aren't given here. A pair of members is compared in the methods that have both. The methods disagree on it if two put it in opposite orders, each by more than any stated margin, and it's otherwise too close to tell if one is within that margin. Signs are counted likewise. A percentage is null where the mean size is within the margin. Agreement between methods doesn't show that they're right.", "quantities": [{"quantity": "the adsorption energy, in eV", "methods_and_checks": ["Plane-wave PAW DFT on slabs in VASP 6.6.1, with no zero-point terms. A learned potential proposed the structures, r²SCAN+rVV10 converged them, and any other method is a single point on those. For five abstractions of H from silanes and germane by H or Br atoms in the gas, whose measured activation energies are 0.03 to 0.22 eV, r²SCAN+rVV10 and HSE06-D3(BJ) gave no barrier, and CCSD(T) on r²SCAN+rVV10's paths was 67% too low, so all missed our mark. The highest step of one atom's removal didn't predict the measured activation energies of eight whole etches of Si and SiO₂, and missed our mark. Three of those, all by halogens or their atoms, had a stage for which no path to a stable product was found, and the other five were off by 0.8 eV on average (about 80%). These checks, and any counts of repeated searches, are from calculations in our DFT code, another code. The quickest 26 of 28 steps that were searched afresh in both codes had the same sort of outcome, though in one a search found only a part of the path. Their r²SCAN+rVV10 barriers and other energies differed by a mean 0.018 eV (under 2%), and by at most 0.05 eV but for two reaction energies (0.13 and 0.28 eV), whose searches probably found different products. The other 2 weren't compared. RPBE has no dispersion term, so can put a state that dispersion binds, as it does a large adsorbed molecule, far too high. The methods' agreement is therefore also counted without it."], "members": [{"member": "its neighbour", "note": "Its own record lists a doubt.", "r²SCAN+rVV10": -0.12, "HSE06-D3(BJ)": -0.07, "rev-vdW-DF2": -0.13, "RPBE": 0.08}, {"member": "the reacting one", "note": "Its own record lists a doubt. A search for the etchant's first reaction there has a record of its own.", "r²SCAN+rVV10": -0.11, "HSE06-D3(BJ)": -0.03, "rev-vdW-DF2": -0.11, "RPBE": 0.09}], "agreement": {"margin": 0.03, "all methods but RPBE": {"on_each_member's_sign": {"agree": 1, "disagree": 0, "too_close_to_tell": 1}, "on_each_pair's_order": {"agree": 0, "disagree": 0, "too_close_to_tell": 1}}, "all methods": {"on_each_member's_sign": {"agree": 0, "disagree": 2}, "on_each_pair's_order": {"agree": 0, "disagree": 0, "too_close_to_tell": 1}}, "HSE06-D3(BJ) against r²SCAN+rVV10": {"on_each_member's_sign": {"agree": 1, "disagree": 0, "too_close_to_tell": 1}, "on_each_pair's_order": {"agree": 0, "disagree": 0, "too_close_to_tell": 1}, "mean_difference": 0.065, "mean_absolute_difference_as_percent_of_the_mean_size": 56.5, "mean_absolute_difference_in_changes_between_members_as_percent_of_their_mean_size": null}, "rev-vdW-DF2 against r²SCAN+rVV10": {"on_each_member's_sign": {"agree": 2, "disagree": 0}, "on_each_pair's_order": {"agree": 0, "disagree": 0, "too_close_to_tell": 1}, "mean_difference": -0.005, "mean_absolute_difference_as_percent_of_the_mean_size": 4.3, "mean_absolute_difference_in_changes_between_members_as_percent_of_their_mean_size": null}, "RPBE against r²SCAN+rVV10": {"on_each_member's_sign": {"agree": 0, "disagree": 2}, "on_each_pair's_order": {"agree": 0, "disagree": 0, "too_close_to_tell": 1}, "mean_difference": 0.2, "mean_absolute_difference_as_percent_of_the_mean_size": 173.9, "mean_absolute_difference_in_changes_between_members_as_percent_of_their_mean_size": null}}}, {"quantity": "the reaction energy, in eV", "methods_and_checks": ["Plane-wave PAW DFT on slabs in VASP 6.6.1, with no zero-point terms. A learned potential proposed the structures, r²SCAN+rVV10 converged them, and any other method is a single point on those. For five abstractions of H from silanes and germane by H or Br atoms in the gas, whose measured activation energies are 0.03 to 0.22 eV, r²SCAN+rVV10 and HSE06-D3(BJ) gave no barrier, and CCSD(T) on r²SCAN+rVV10's paths was 67% too low, so all missed our mark. The highest step of one atom's removal didn't predict the measured activation energies of eight whole etches of Si and SiO₂, and missed our mark. Three of those, all by halogens or their atoms, had a stage for which no path to a stable product was found, and the other five were off by 0.8 eV on average (about 80%). These checks, and any counts of repeated searches, are from calculations in our DFT code, another code. The quickest 26 of 28 steps that were searched afresh in both codes had the same sort of outcome, though in one a search found only a part of the path. Their r²SCAN+rVV10 barriers and other energies differed by a mean 0.018 eV (under 2%), and by at most 0.05 eV but for two reaction energies (0.13 and 0.28 eV), whose searches probably found different products. The other 2 weren't compared. RPBE has no dispersion term, so can put a state that dispersion binds, as it does a large adsorbed molecule, far too high. The methods' agreement is therefore also counted without it."], "members": [{"member": "its neighbour", "note": "Its own record lists a doubt. It's to the lowest product found. The path's own is -0.40 eV in r²SCAN+rVV10.", "r²SCAN+rVV10": -0.47, "HSE06-D3(BJ)": -0.43, "rev-vdW-DF2": -0.6, "RPBE": -0.64}, {"member": "the reacting one", "note": "Its own record lists a doubt. A search for the etchant's first reaction there has a record of its own.", "r²SCAN+rVV10": 0.0, "HSE06-D3(BJ)": 0.16, "rev-vdW-DF2": -0.1, "RPBE": -0.11}], "agreement": {"margin": 0.03, "all methods but RPBE": {"on_each_member's_sign": {"agree": 1, "disagree": 1}, "on_each_pair's_order": {"agree": 1, "disagree": 0}}, "all methods": {"on_each_member's_sign": {"agree": 1, "disagree": 1}, "on_each_pair's_order": {"agree": 1, "disagree": 0}}, "HSE06-D3(BJ) against r²SCAN+rVV10": {"on_each_member's_sign": {"agree": 1, "disagree": 0, "too_close_to_tell": 1}, "on_each_pair's_order": {"agree": 1, "disagree": 0}, "mean_difference": 0.1, "mean_absolute_difference_as_percent_of_the_mean_size": 42.6, "mean_absolute_difference_in_changes_between_members_as_percent_of_their_mean_size": 25.5}, "rev-vdW-DF2 against r²SCAN+rVV10": {"on_each_member's_sign": {"agree": 1, "disagree": 0, "too_close_to_tell": 1}, "on_each_pair's_order": {"agree": 1, "disagree": 0}, "mean_difference": -0.115, "mean_absolute_difference_as_percent_of_the_mean_size": 48.9, "mean_absolute_difference_in_changes_between_members_as_percent_of_their_mean_size": 6.4}, "RPBE against r²SCAN+rVV10": {"on_each_member's_sign": {"agree": 1, "disagree": 0, "too_close_to_tell": 1}, "on_each_pair's_order": {"agree": 1, "disagree": 0}, "mean_difference": -0.14, "mean_absolute_difference_as_percent_of_the_mean_size": 59.6, "mean_absolute_difference_in_changes_between_members_as_percent_of_their_mean_size": 12.8}}}]}